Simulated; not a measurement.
{"formula": "Gd3BiO7", "space_group": "P-1", "property": "vacancy", "of": {"defect": "Bi vacancy", "site": ["Bi", "1b", 0, 0, 0.5], "charge": 0}, "method": {"name": "r²SCAN supercell, relaxed in a fixed cell", "program": "dft", "known_error": "In 25 pure metals the vacancy's energy was 0.3 eV from the measured one on average and up to 1.1 eV off, and five vacancies other than O's in compounds with a gap were 0.2 to 1.1 eV too low; no alloy or metallic compound was checked, and of magnetic compounds only two oxides, whose O vacancies were 0.3 and 0.9 eV too high."}, "notes": ["It is in an antiferromagnetic supercell of 66 atoms that repeats every 10.0 Å.", "In the compound the chemical potential of Bi is at most its element's, and wherever it is lower, the vacancy costs less by as much.", "Only the neutral defect was calculated, though in a crystal with a gap a charged one may cost less.", "An element's sites are numbered in the order in which the structure lists them.", "The values leave out spin–orbit coupling.", "The remaining notes are on the crystal's structure and ground state.", "The gap in r²SCAN is typically 20 to 30% too narrow, by our tests.", "r²SCAN can choose the wrong magnetic order, or give one to a crystal that really has none."], "caution": "Some of these results are doubtful; see the notes after them.", "structure": {"cell": {"a": 6.574, "b": 6.568, "c": 7.737, "alpha": 73.08, "beta": 89.76, "gamma": 81.45}, "sites": [["Gd", "2i", 0.2626, 0.4791, 0.3855], ["Gd", "2i", 0.269, 0.4638, 0.8825], ["Gd", "2i", 0.4616, 0.9953, 0.252], ["Bi", "1a", 0, 0, 0], ["Bi", "1b", 0, 0, 0.5], ["O", "2i", 0.0691, 0.6571, 0.619], ["O", "2i", 0.0745, 0.6729, 0.0391], ["O", "2i", 0.1161, 0.9063, 0.2742], ["O", "2i", 0.294, 0.0714, 0.514], ["O", "2i", 0.2974, 0.0744, 0.9522], ["O", "2i", 0.4427, 0.3541, 0.1672], ["O", "2i", 0.4532, 0.3631, 0.6545]], "relaxed_in": "r²SCAN", "starting_structure": "a guess, made by putting other elements into another crystal's structure, and relaxing or resizing it with learned potentials"}, "values": {"formation_energy_with_its_atom_put_in_its_element_eV": 8.15, "the_same_with_no_atom_moved_eV": 11.29, "element_as": "rhombohedral Bi (space group R-3m)", "change_of_net_moment_muB": 1.0}, "ground_state": {"method": "r²SCAN", "program": "dft", "energy_above_hull_meV_per_atom": 0, "magnetic_order": "antiferromagnetic", "kind_of_order_is_decided_in_this_method": false}, "notes_on_the_results": {"notes": ["Of the sites that DFT relaxed, the cheapest is Bi2.", "Relaxing moves the nearest atoms: 6 O by between 1.16 Å inwards and 0.62 Å outwards. That counts only the distance from the site, and the whole move is up to 1.71 Å. The distances that shorten by 0.4 Å or more, to under 3.6 Å, are 1 Gd–O from 2.65 to 2.23 Å, 1 O–O from 3.19 to 1.33 Å, 1 O–O from 2.74 to 1.38 Å, 1 Gd–O from 4.20 to 3.08 Å, 1 Gd–O from 4.38 to 3.55 Å, 1 O–O from 2.75 to 2.23 Å and 4 more, which may include new bonds.", "The crystal's gap in r²SCAN is 1.87 eV, and the vacancy leaves 1.0 empty states in it, about 0.7 eV above the valence band. Its filled levels lie up to about 0.2 eV above the valence band.", "Many real oxides, nitrides and halides trap a hole on one or two anions beside a cation's vacancy, and a functional without exact exchange tends to spread it. So such a vacancy's empty levels may lie much deeper in the gap, and nothing here shows that it is a shallow acceptor.", "A learned potential (PET-OMat) gave DFT its first guesses. It also pushed the atoms around this vacancy to look for other minima, and the lowest that it reached in that way led DFT to a higher form. 14 further starting structures for DFT had a new bond between two of the vacancy's anions, or one anion moved into the empty site. One of the second kind gave the lowest form. Also relaxed: Bi2 from a pushed guess, 0.06 eV higher (its largest move is O's 1.51 Å and its shortest new contact is O–O at 1.22 Å); Bi1 from a pushed guess, 0.07 eV higher (its largest move is O's 1.42 Å and its shortest new contact is O–O at 1.22 Å); Bi1 from a starting structure with an anion in the empty site, 0.23 eV higher (its largest move is O's 1.98 Å and its shortest new contact is O–O at 1.44 Å); Bi2 from a starting structure with bonded anions, 0.24 eV higher; Bi2 from a starting structure with an anion in the empty site, 0.38 eV higher; Bi1 from a starting structure with bonded anions, 0.40 eV higher; Bi2 from a starting structure with bonded anions, 0.41 eV higher; Bi2 from a starting structure with bonded anions, 0.60 eV higher; Bi1 from a starting structure with an anion in the empty site, 0.63 eV higher; Bi1 from a starting structure with bonded anions, 0.88 eV higher; Bi2 from a starting structure with bonded anions, 0.93 eV higher; Bi1 from a starting structure with bonded anions, 1.59 eV higher; and 3 more.", "The remaining notes are on the crystal's structure and ground state.", "An estimate puts this formula's other structure higher. It rests on a stored DFT result in the DFT code's r²SCAN+rVV10, shifted by a fit to the scale of the DFT code's r²SCAN. Only the shift depends on a structure that a learned potential relaxed.", "The magnetic order is undecided, since the lowest states are too close to rank with confidence."]}, "run_times": {"this_property": ["The learned potential PET-OMat, relaxations of a supercell with a vacancy (65 atoms, 2 defect positions): 59 s on 16 vCPUs (AMD EPYC).", "r²SCAN relaxation in a fixed cell, 19 runs (8 k-points, spin-polarised): from 84 s (66 atoms, 6 steps) to 5.8 min (65 atoms, 27 steps) on 16 vCPUs (AMD EPYC), summing to 58 min.", "r²SCAN single point, 9 runs (spin-polarised): from 15 s (22 atoms, 24 k-points) to 1.9 min (65 atoms, 18 k-points) on 16 vCPUs (AMD EPYC), summing to 9.4 min.", "Together these used 18 vCPU-hours.", "Its runs, timed or not, include those on the perfect crystal, but not any shared ones behind its element's energy."]}}